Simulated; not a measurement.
{"formula": "LiTl3F4", "space_group": "Pmn2_1", "property": "spin–orbit splittings at the band edges", "method": {"name": "r²SCAN with spin–orbit coupling", "program": "dft", "known_error": "In our tests on 11 semiconductors with no atom heavier than tellurium, r²SCAN's split-off energies were typically 5% under the measured ones (in Carrier and Wei, arXiv:cond-mat/0403409), while its gaps are usually too narrow, and its spin splittings have had only one test against measurement (Sakano et al., arXiv:1205.3005)."}, "notes": ["The bands, and so the gap, were made self-consistent with spin–orbit coupling, with no atom moved.", "Coordinates of k are in the reciprocal axes of the conventional cell.", "The remaining notes are on the crystal's structure and ground state.", "Without spin–orbit coupling, the gap in r²SCAN of a halide of Tl or Pb is typically about 10% too narrow.", "With spin–orbit coupling a gap in r²SCAN is usually too narrow, so it needn't be nearer the real one than the gap without."], "values": {"r²SCAN_gap_without_the_coupling_eV": 3.2, "r²SCAN_gap_with_the_coupling_eV": 3.02, "valence_top_at": "near k = (0, 0.02, 0)", "conduction_bottom_at": "near k = (0, 0.31, 0.22)", "valence_spin_splitting_meV": 3, "valence_spin_splitting_coefficient_α_eV_Å": 0.06, "conduction_spin_splitting_meV": 47}, "structure": {"cell": {"a": 8.204, "b": 5.937, "c": 6.355}, "sites": [["Li", "2a", 0, 0.244, 0], ["Tl", "2a", 0, 0.7309, 0.4693], ["Tl", "4b", 0.233, 0.7639, 0.9771], ["F", "2a", 0, 0.5148, 0.1437], ["F", "2a", 0, 0.9818, 0.162], ["F", "4b", 0.1939, 0.2165, 0.8511]], "relaxed_in": "r²SCAN", "starting_structure": "a calculated one from the Alexandria database"}, "ground_state": {"method": "r²SCAN", "program": "dft", "energy_above_hull_meV_per_atom": 46, "magnetic_order": "none"}, "notes_on_the_results": {"notes": ["Without the coupling, neither edge is a threefold level that lies clear of the other bands, so no split-off energy is given.", "Spins at the valence edge: the band's two branches lie 2.5 meV apart. The edge lies 0.022 Å⁻¹ from Γ, where time reversal makes them meet, and under 1 meV higher than the band there. Near Γ they part by 2αk, with a linear coefficient α of 0.06 eV Å along [0 1 0] and next to nothing across it. The spins keep mostly to one axis, along [1 0 0]. Their component along it makes up 100% of their squared length, with each direction of k weighted by its splitting squared. Rashba's pattern makes up 48% of the spins' squared length, with the same weights.", "Spins at the conduction edge: the band's two branches lie 47 meV apart, with their spins along [1 0 0]. The edge is a valley away from the k-points at which time reversal makes them meet, so it has no linear coefficient."]}, "run_times": {"this_property": ["r²SCAN+SOC single point with band energies (16 atoms, 36 k-points, with a search for the band edges over many further k-points): 91 s on 16 vCPUs (Intel Xeon)."]}}